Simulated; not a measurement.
{"formula": "CaSc(BO3)2", "space_group": "R-3", "property": "optical response and colour of a metal", "method": {"name": "r²SCAN", "program": "dft", "known_error": "In our tests on 21 metals, its reflectance near 633 nm missed the measured one by 4 percentage points in the median, but by 19 to 28 in copper, TiN and AuAl₂, and in an earlier test by 38 in VN."}, "notes": ["The spectrum is that of independent particles, without local fields or spin–orbit coupling. The free electrons' damping isn't calculated, but taken as 0.1 eV. The transitions between bands are smeared by 0.1 eV, and their lifetimes, which would smooth peaks and dips, are left out.", "A reflectance is a flat surface's at normal incidence, and the colour is that of its mirror reflection in daylight. They and ε are means over polarisations. The film is free-standing and has that mean ε, and the sunlight is AM1.5G. The sphere is far smaller than the wavelength, and a value for a range is a mean over photon energy. The dip is the lowest clear local minimum from 390 to 750 nm, and its place is only rough.", "These are the figures of the magnetic order that is given, and can change much with that order. The plasma energy and colour can be far off if the moments are false.", "The lowest plasmon is taken as the first energy at which ε₁ rises through zero with an ε₂ under 2, or under 5 if that zero is sharp.", "The remaining notes are on the crystal's structure and ground state.", "r²SCAN can give a metal moments that are too large, or that the real one lacks, and can choose the wrong order."], "caution": "The crystal's structure or ground state is in some doubt; see the notes after the results.", "structure": {"cell": {"a": 4.898, "c": 16.322}, "sites": [["Ca", "3a", 0, 0, 0], ["Sc", "3b", 0, 0, 0.5], ["B", "6c", 0, 0, 0.2431], ["O", "18f", 0.0276, 0.2919, 0.244]], "relaxed_in": "r²SCAN", "starting_structure": "a calculated one from the Alexandria database"}, "values": {"unscreened_plasma_energy_of_free_electrons_eV": 1.18, "least_unscreened_plasma_energy_over_polarisations_eV": 0.49, "polarisation_of_plasmon_and_onset": "across c", "lowest_plasmon_eV": null, "interband_onset_eV": null, "reflectance_percent": {"450 nm": 4, "550 nm": 4, "633 nm": 7, "650 nm": 7}, "permittivity_at_633_nm": {"ε1": 1.7, "ε2": 1.3}, "dip_in_reflectance": {"wavelength_nm": 500, "reflectance_percent": 2}, "interband_ε2": {"0.5 eV": 0.89, "0.75 eV": 3.5, "1 eV": 4.4, "1.25 eV": 1.7, "1.5 eV": 3.0, "2 eV": 1.2, "3 eV": 0.0, "5 eV": 0.34}, "colour_CIELAB": {"L*": 25, "a*": 10, "b*": 3, "C*": 10}, "sunlight_absorbed_by_an_opaque_piece_percent": 89, "daylight_through_a_10_nm_film_percent": 91, "width_of_hyperbolic_range_eV": 0.0, "absorption_of_a_small_sphere_in_water_um2_per_um3": {"400 to 700 nm": 4.5, "700 to 1350 nm": 11}, "mean_interband_ε2_from_800_to_2500_nm": 2.9}, "ground_state": {"method": "r²SCAN", "program": "dft", "energy_above_hull_meV_per_atom": 113, "magnetic_order": "ferromagnetic", "kind_of_order_is_decided_in_this_method": false}, "notes_on_the_results": {"notes": ["The free electrons' plasma energy is 1.18 eV (1.4 across c and 0.5 along c). The plasmon is given for light polarised across c, where the crystal conducts best. That polarisation's ε₁ first rises through zero at 0.55 eV, but with an ε₂ of 2.8 that is too damped to count as a plasmon. With such a loss a zero counts only if its width is under a fifth of its energy, and this one's width is 0.16 eV, which depends on the assumed damping. That polarisation has no plasmon up to 24 eV. By axis, the lowest plasmons are: none under 8 eV (a zero at 0.55 eV is too damped) across c and 0.45 eV along c.", "Up to 8 eV, the mean ε₂ of the transitions between bands has local peaks of 4.8 at 0.9 eV, 3.0 at 1.5 eV, 0.73 at 4.4 eV and 2.2 at 7.0 eV. For light polarised across c, the ε₂ of the transitions between bands is already over 1 at 0.3 eV, the lowest energy that is looked at, so no onset is given. But it falls under 1 higher up. Counting only energies below 5 eV, it stays there longest from 2.26 eV, and that stretch ends at 4.42 eV.", "Between 0.5 and 5 eV, a small sphere of it in water absorbs with its most prominent peak at 1.60 eV, where its cross-section for each volume is 16 μm² per μm³ and ε is 0.34 + 3.0i for the polarisation that absorbs most. The sphere's plasmon needs ε₁ near −3.5 and a small ε₂.", "From 0.45 eV to 0.54 eV, ε₁ is negative for one polarisation and positive for another, and that is the widest of several such stretches. But to count as hyperbolic it has to be larger in size than ε₂ in both, and no such range is 0.05 eV wide. Within that stretch it comes nearest at 0.48 eV, where ε is −2.8 + 2.6i across c and 0.70 + 0.77i along c.", "The remaining notes are on the crystal's structure and ground state.", "The magnetic order is undecided, since a rougher run with opposed spins, which are slight within the atomic spheres, ended near or below parallel spins and wasn't followed up.", "The crystal's carriers and moments are those of holes in its anions' p bands. A functional without exact exchange spreads such holes too far, and so can a hybrid on the same symmetric structure. A real crystal would probably trap them, on single anions or in bonds between two, and not be a magnetic metal."]}, "run_times": {"this_property": ["r²SCAN single point with independent-particle optics (10 atoms, 800 k-points, 80 bands, k·p interpolation between the k-points, spin-polarised): 27 s on 16 vCPUs (AMD EPYC)."]}}